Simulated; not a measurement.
{"formula": "YbPS4", "space_group": "I4_1/acd", "property": "effective masses", "method": {"name": "r²SCAN without spin–orbit coupling or phonons, as the bare bands' conductivity masses, averaged over each edge's carriers at 300 K", "program": "The DFT code and BoltzTraP2 26.3.1"}, "notes": ["A carrier's mass is the harmonic mean over directions.", "The distance to the next band is the least at one k-point, among the states within 0.1 eV of the edge.", "Spin–orbit coupling on its heavy atoms can change the masses markedly.", "The moments are held in their order, which a real crystal may have lost at 300 K. Another order, even of nearly the same energy, can halve or double a heavy mass.", "Coordinates of k are in the reciprocal axes of the conventional cell.", "The remaining notes are on the crystal's structure and ground state.", "r²SCAN binds trivalent Yb too weakly, by about 0.6 eV for each Yb atom beyond its usual error, and divalent YbCl₂ by 0.4, in our tests against measurement. It also puts Yb's filled 4f levels too high, which narrows the gap of a compound of divalent Yb or closes it.", "Beside the open 4f shell of trivalent Ce, Eu or Yb, the gap in r²SCAN usually opens at the 4f levels, and was 4 to 8 times too narrow in our tests on five oxides.", "r²SCAN can choose the wrong magnetic order, or give one to a crystal that really has none."], "caution": "Some of these results are doubtful; see the notes after them.", "structure": {"origin_choice": 2, "cell": {"a": 10.751, "c": 18.925}, "sites": [["Yb", "8a", 0, 0.25, 0.375], ["Yb", "8b", 0, 0.25, 0.125], ["P", "16e", 0.0364, 0, 0.25], ["S", "32g", 0.0672, 0.0064, 0.8398], ["S", "32g", 0.0892, 0.114, 0.0052]], "relaxed_in": "r²SCAN", "starting_structure": "a calculated one from the Materials Project"}, "values": {"electron_mass_mₑ": 18, "electron_masses_by_direction_mₑ": {"in the ab plane": 16, "along c": 23}, "electron_density_of_states_mass_mₑ": 10, "effective_density_of_conduction_states_at_300_K_per_cm3": 8.1e+20, "conduction_bottom_at": "near k = (0.25, 0.25, 0)", "distance_to_the_next_conduction_band_of_its_spin_eV": 0.0, "hole_mass_mₑ": 5.3, "hole_masses_by_direction_mₑ": {"in the ab plane": 4.2, "along c": 11}, "hole_density_of_states_mass_mₑ": 4.5, "effective_density_of_valence_states_at_300_K_per_cm3": 2.4e+20, "valence_top_at": "Γ", "distance_to_the_next_valence_band_of_its_spin_eV": 0.0}, "ground_state": {"method": "r²SCAN", "program": "dft", "energy_above_hull_meV_per_atom": 0, "magnetic_order": "antiferromagnetic"}, "notes_on_the_results": {"notes": ["HSE06 puts the conduction bottom at Γ, so the electrons' masses may differ from these.", "HSE06 puts the valence top near k = (0.11, 0, 1), so the holes' masses may differ from these.", "The gap of these bands, 0.11 eV, is well under HSE06's, 1.39, so their edges may be other states than the real ones, or have other shapes.", "The remaining notes are on the crystal's structure and ground state.", "In its magnetic order, a distortion shifts atoms by up to 0.03 Å, which is averaged out in the structure that is given.", "The ground state's band edges weren't searched for again with spin–orbit coupling, so its gap with that may be too wide."], "on_the_method": {"known_error": "We have no test on magnets or on bands as narrow as its electrons' and holes', whose masses depend strongly on the functional, and whose real carriers often hop as small polarons."}}, "run_times": {"this_property": ["r²SCAN single point with band energies, 10 runs (48 atoms, 128 k-points, spin-polarised): from 2.3 min (bands at 1 k-point) to 11 min (bands at 160 k-points) on 16 vCPUs (AMD EPYC), summing to 67 min.", "BoltzTraP2, band interpolation and Boltzmann transport (48 atoms, 32 bands, 362 irreducible k-points): 12 s on 4 vCPUs (Intel Xeon).", "Together these used 18 vCPU-hours."]}}